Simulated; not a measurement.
{"formula": "SrRuO3", "space_group": "I4/mcm", "property": "magnetic ground state among collinear orders", "method": {"name": "r²SCAN", "program": "dft", "known_error": "On oxides and halides that come out as metals without a U in our tests, it told rightly whether a magnet has a net moment or is an antiferromagnet in 25 of 44, and gave moments to 32 of 38 that have no magnetic order."}, "notes": ["The moments are spins alone, and a site's is that within a sphere whose radius is about 0.4 of its atom's shortest bond. That holds only a third to three quarters of a 4d or 5d ion's spin.", "A label such as O1 counts that element's sites, in the structure's order.", "A real form can lie above another if it is made at high pressure or temperature. DFT can also misrank two forms, as r²SCAN puts rutile above anatase, and hcp Co above bcc.", "Without a U, r²SCAN can turn an insulating oxide or halide with moments into a metal.", "r²SCAN can give a metal moments that are too large, or that the real one lacks, and can choose the wrong order."], "caution": "Some of these results are doubtful; see the notes after them.", "structure": {"cell": {"a": 5.515, "c": 7.977}, "sites": [["Sr", "4b", 0, 0.5, 0.25], ["Ru", "4c", 0, 0, 0], ["O", "4a", 0, 0, 0.25], ["O", "8h", 0.2054, 0.7054, 0]], "relaxed_in": "r²SCAN", "starting_structure": "a calculated one from the Materials Project"}, "values": {"magnetic_order": "ferromagnetic", "kind_of_order_is_decided_in_this_method": true, "net_moment_μB_per_formula_unit": 2.01, "magnetisation_T": 0.39, "site_moments_μB": {"Ru": 1.12, "O1": 0.17, "O2": 0.17}, "spin_polarisation_at_fermi_level_percent": -94, "list_of_orders": [{"order": "parallel spins", "energy_meV_per_magnetic_atom": 0}, {"order": "spins opposed in none of the Ru–Ru pairs at 3.90 Å and half at 3.99 Å", "energy_meV_per_magnetic_atom": 33}, {"order": "spins opposed in none of the Ru–Ru pairs at 3.90 Å and all at 3.99 Å", "energy_meV_per_magnetic_atom": 76}, {"order": "spins opposed in half of the Ru–Ru pairs at 3.90 Å and none at 3.99 Å", "energy_meV_per_magnetic_atom": 87}, {"order": "spins opposed in all of the Ru–Ru pairs at 3.90 Å and all at 3.99 Å", "energy_meV_per_magnetic_atom": 224}]}, "measured": ["Measured on SrRuO3 (Pnma): net moment 0.324 μB/atom (roughly, extrapolated to 0 K, by SQUID magnetometry, on a single crystal).", "Measured on SrRuO3 (Pnma): ordered moment 1.4 μB (for Ru, neutron powder diffraction).", "Measured on SrRuO3 (perovskite, Pnma): ordered moment 1.4 μB (for Ru, neutron diffraction).", "Measured on SrRuO3 (orthorhombic, Pnma): saturation magnetisation 0.25 T (0 K).", "Measured on SrRuO3 (orthorhombic distorted perovskite (GdFeO3 type), Pnma): saturation moment per atom 0.28 μB (high-field magnetization).", "Measured on SrRuO3 (GdFeO3-type orthorhombic perovskite, Pnma): saturation moment per atom 0.32 μB (approximate)."], "ground_state": {"method": "r²SCAN", "program": "dft", "energy_above_hull_meV_per_atom": 6}, "notes_on_the_results": {"notes": ["By their coarse meshes of k-points, the list's energies can be several meV off.", "The polarisation is averaged over about 0.1 eV, and is negative since it favours the minority spin.", "The crystal lies 6 meV per atom above another structure of this formula, one from the Materials Project in space group Pnma.", "The pairs that O bridges at over 140° are Ru–O–Ru at 3.90 Å (160°) and 3.99 Å (180°).", "This is the lowest state found from nine collinear starts. The list's distances and energies, per Ru, are from rougher runs with fewer k-points, on the structure relaxed from parallel spins. With the two compared states relaxed and with the full k-points, the best other state lies 21 meV per Ru higher. The best other state turns over less often than the simplest orders do, as with two layers up and two down. Against parallel spins, one of the simplest lies at +78 meV per Ru with the full k-points, and any that had only a rougher run may lie lower. The list leaves out further states, from +104 up.", "The Ru ions lie on a symmetry axis and, by a rough count from the net moment, may have their d level partly filled, and no run started from a Jahn–Teller distortion that alternates from ion to ion. So r²SCAN could have missed a gap that needs such a distortion, or an order of the orbitals or charges.", "It isn't a half-metal: the majority spin has a gap of 0.13 eV, but the Fermi level lies 0.15 eV above it.", "The ground state leaves out spin–orbit coupling, which is strong on Ru, and can change or remove the moments, and with them the order and any gap."]}}